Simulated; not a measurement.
{"formula": "Nb2AsP", "space_group": "Imm2", "property": "relaxed structure and formation energy", "method": {"name": "r²SCAN", "program": "dft", "known_error": "On compounds other than oxides and halides in our tests, it missed measured formation enthalpies by 0.06 eV per atom and volumes by 1.6% on average. Its competing phases and elements may have used any of our builds. Put on one zero, their energies agreed within 0.13 meV per atom in nine of ten, but about one magnetic run in fifty ended in another state."}, "notes": ["A learned potential took the relaxation's first steps, and DFT finished it. No distortion of lower symmetry was looked for, except any that an order of spins or orbitals brings, so the crystal may be unstable against one.", "The hull is built from a list of measured and predicted phases of these elements, in the same method. Most of those were relaxed by a learned potential and then loosely by DFT, which in a few left the potential's cell as it was.", "In our tests the cohesive energies of 22 transition metals missed by 0.4 eV per atom on average, and a compound carries its elements' errors in proportion.", "The states at the Fermi level are averaged over about 0.1 eV.", "A label such as Nb1 counts that element's sites, in the structure's order.", "Our list of phases has no other structure of this formula, so none was compared."], "values": {"formation_energy_eV_per_atom": -0.942, "energy_above_hull_meV_per_atom": 8, "cohesive_energy_eV_per_atom": 5.72, "band_gap_eV": 0.0, "states_at_fermi_level_per_eV_per_atom": 0.1, "unenhanced_sommerfeld_coefficient_mJ_per_K2_per_mol_of_atoms": 0.24, "density_g_per_cm3": 7.22, "volume_Å3_per_atom": 16.77, "magnetic_order": "none", "dimensions_of_bonding": 3, "is_polar": true, "nearest_neighbours_Å": {"Nb–P": 2.54, "Nb–As": 2.61}, "neighbours": {"Nb1": "2 P at 2.54 Å, 4 As at 2.61 Å and 8 Nb at 3.28 to 3.45 Å [NbP₂As₄ trigonal prism]", "Nb2": "4 P at 2.57 Å, 2 As at 2.62 Å and 8 Nb at 3.28 to 3.45 Å [NbP₄As₂ trigonal prism]", "As": "6 Nb (4 at 2.61 and 2 at 2.62 Å)", "P": "6 Nb (2 at 2.54 and 4 at 2.57 Å)"}, "lowest_mixture_of_other_formulas": [{"formula": "NbAs", "space_group": "I4_1md", "share_of_atoms": 0.5, "formation_energy_eV_per_atom": -0.792, "structure_is_from": "the Materials Project"}, {"formula": "NbP", "space_group": "I4_1md", "share_of_atoms": 0.5, "formation_energy_eV_per_atom": -1.107, "structure_is_from": "the Materials Project"}], "energy_above_that_mixture_meV_per_atom": 8}, "structure": {"cell": {"a": 3.38, "b": 3.417, "c": 11.616}, "sites": [["Nb", "2a", 0, 0, 0], ["Nb", "2b", 0, 0.5, 0.2415], ["As", "2a", 0, 0, 0.4128], ["P", "2b", 0, 0.5, 0.6631]], "relaxed_in": "r²SCAN", "before_relaxation": {"source": "a calculated one from the Open Quantum Materials Database", "space_group": "Imm2", "cell": {"a": 3.392, "b": 3.438, "c": 11.592}, "sites": [["Nb", "2a", 0, 0, 0], ["Nb", "2b", 0, 0.5, 0.2413], ["As", "2a", 0, 0, 0.4131], ["P", "2b", 0, 0.5, 0.6636]]}}, "notes_on_the_results": {"notes": ["Through its 4 As and 2 P, Nb1 shares faces with 2 Nb, edges with 6 Nb, and corners with 12 Nb (Nb–P/As–Nb 134 to 136°). Through its 2 As and 4 P, Nb2 shares faces with 2 Nb, edges with 6 Nb, and corners with 12 Nb (Nb–P/As–Nb 135 to 138°).", "The formation energy is relative to bcc Nb, black As (not its usual form) and black P (measured enthalpies usually start from red P or else from white P, which lies higher).", "No lower state came from starting with parallel spins.", "It has no gap, as the valence and conduction bands overlap, by at least 0.31 eV."]}, "run_times": {"relaxation_and_ground_state": ["The learned potential PET-MAD, first guess at the structure, which DFT may not use (4 atoms): 10 s on 4 vCPUs (AMD EPYC).", "r²SCAN single point, 4 runs (4 atoms): from 6 s (147 k-points, spin-polarised) to 9 s (480 k-points, spin-polarised, light settings) on 4 vCPUs (AMD EPYC), summing to 28 s.", "r²SCAN relaxation (4 atoms, 576 k-points, 5 steps): 9 s on 4 vCPUs (AMD EPYC).", "r²SCAN relaxation (4 atoms, 3,087 k-points, 5 steps): 16 s on 16 vCPUs (AMD EPYC).", "r²SCAN single point with band energies, 3 runs (4 atoms, 720 k-points): from 6 s (bands at 52 k-points) to 17 s (bands at 512 k-points) on 4 vCPUs (AMD EPYC), summing to 31 s.", "r²SCAN single point with band energies (4 atoms, 720 k-points, bands at 1,586 k-points): 17 s on 16 vCPUs (AMD EPYC).", "Together these used 14 vCPU-minutes."]}}